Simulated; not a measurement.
{"formula": "Sr4PbO5", "space_group": "I4", "property": "band gap", "method": {"name": "HSE06, without phonons or spin–orbit coupling, but for the values that name the coupling", "program": "dft", "known_error": "In our tests on 56 compounds of Tl, Pb or Bi, HSE06 without spin–orbit coupling missed the measured gap by 0.5 eV on average, and was usually too wide."}, "notes": ["The change that spin–orbit coupling makes to the gap is from HSE06 made self-consistent with it.", "In our tests on 16 gaps under 4 eV, HSE06 with the coupling was 0.2 eV narrower than measured on average, and it can be 1 eV narrower in an ionic crystal.", "Coordinates of k are in the reciprocal axes of the conventional cell."], "structure": {"cell": {"a": 8.149, "c": 5.219}, "sites": [["Sr", "8c", 0.1027, 0.3001, 0], ["Pb", "2a", 0, 0, 0.4961], ["O", "2a", 0, 0, 0.0732], ["O", "8c", 0.1037, 0.3085, 0.495]], "relaxed_in": "r²SCAN", "starting_structure": "a calculated one from the Alexandria database"}, "values": {"band_gap_eV": 3.77, "gap_type": "indirect", "valence_top_at": "zone-boundary point k = (0.5, 0.5, 0.5)", "conduction_bottom_at": "zone-boundary point k = (0.5, 0.5, 0)", "least_direct_gap_eV": 4.04, "least_direct_gap_at": "zone-boundary point k = (0.5, 0, 0.5)", "band_gap_with_spin_orbit_eV": 3.5, "gap_type_with_spin_orbit": "direct, or nearly so", "least_direct_gap_with_spin_orbit_eV": 3.5}, "ground_state": {"method": "r²SCAN", "program": "dft", "energy_above_hull_meV_per_atom": 13, "band_gap_eV": 3.15, "band_gap_with_spin_orbit_eV": 2.93, "magnetic_order": "none"}, "run_times": {"this_property": ["HSE06 single point with band energies, 2 runs (10 atoms): 11 s (45 k-points, bands at 5 k-points) and 24 s (24 k-points, bands at 2 k-points) on 16 vCPUs (AMD EPYC).", "HSE06+SOC single point with band energies (10 atoms, 24 k-points, bands at 2 k-points): 86 s on 16 vCPUs (Intel Xeon).", "Together these used 32 vCPU-minutes."]}}